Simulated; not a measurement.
{"formula": "LaScB12", "space_group": "P4/mmm", "property": "Bader charges", "method": {"name": "r²SCAN, with Bader's analysis of the density", "program": "our DFT code", "known_error": "In our tests on over 100 crystals, our DFT code's and VASP's mean charges of an element differed by 0.01 e in the median, and by about 0.3 e at most, in perchlorates, where our DFT code's match a calculation with all the electrons."}, "notes": ["A Bader charge is not an oxidation state: in a salt it's usually smaller, and in an alloy it also counts how the atoms share the space.", "Our own script averages the atoms' charges, and gives any maximum of the density on a bond between two like atoms of a non-metal or metalloid to those atoms.", "Electrons between the atoms, as in an electride, count as an atom's unless the density has a maximum there."], "structure": {"cell": {"a": 4.111, "c": 8.204}, "sites": [["La", "1a", 0, 0, 0], ["Sc", "1b", 0, 0, 0.5], ["B", "2h", 0.5, 0.5, 0.1016], ["B", "2h", 0.5, 0.5, 0.402], ["B", "8t", 0.1994, 0.5, 0.2539]], "relaxed_in": "r²SCAN", "starting_structure": "a calculated one from the Alexandria database"}, "values": {"mean_charges_e": {"La": 1.78, "Sc": 1.74, "B": -0.29}, "mean_basin_volumes_Å3": {"La": 19.4, "Sc": 12.7, "B": 8.9}}, "ground_state": {"method": "r²SCAN", "program": "our DFT code", "energy_above_hull_meV_per_atom": 79, "magnetic_order": "none"}, "run_times": {"this_property": ["Our DFT code, r²SCAN single point with Bader charges (14 atoms, 720 k-points): 37 s on 4 vCPUs (Intel Xeon)."]}}